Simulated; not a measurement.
{"formula": "RbAgHfSeS2", "space_group": "P2_1/m", "property": "Bader charges", "method": {"name": "r²SCAN+rVV10, with Bader's analysis of the density", "program": "our DFT code", "known_error": "In our tests on over 100 crystals, our DFT code's and VASP's mean charges of an element differed by 0.01 e in the median, and by about 0.3 e at most, in perchlorates, where our DFT code's match a calculation with all the electrons."}, "notes": ["Sites are numbered by element in the order of the structure's list, and are given only where an element's atoms differ by 0.05 e or more.", "A Bader charge is not an oxidation state: in a salt it's usually smaller, and in an alloy it also counts how the atoms share the space.", "Our own script averages the atoms' charges, and gives any maximum of the density on a bond between two like atoms of a non-metal or metalloid to those atoms.", "The values leave out spin–orbit coupling.", "The remaining notes are on the crystal's structure and ground state.", "r²SCAN+rVV10 puts Cu's and Ag's filled d levels too high, so such a compound's gap is typically 0.6 to 1.1 eV too narrow, and can close."], "values": {"mean_charges_e": {"Rb": 0.82, "Ag": 0.24, "Hf": 2.19, "Se": -1.01, "S": -1.12}, "charges_of_unlike_sites_e": {"S1": -1.0, "S2": -1.23}, "mean_basin_volumes_Å3": {"Rb": 27.1, "Ag": 18.7, "Hf": 12.7, "Se": 32.6, "S": 28.0}}, "structure": {"cell": {"a": 8.329, "b": 3.878, "c": 9.743, "beta": 110.93}, "sites": [["Rb", "2e", 0.2356, 0.25, 0.2095], ["Ag", "2e", 0.4302, 0.25, 0.8934], ["Hf", "2e", 0.8161, 0.25, 0.3462], ["Se", "2e", 0.3938, 0.25, 0.6192], ["S", "2e", 0.7618, 0.25, 0.0768], ["S", "2e", 0.9691, 0.25, 0.6309]], "relaxed_in": "r²SCAN+rVV10", "starting_structure": "a calculated one from the Open Quantum Materials Database"}, "ground_state": {"method": "r²SCAN+rVV10", "program": "our DFT code", "energy_above_hull_meV_per_atom": 0, "magnetic_order": "none"}, "run_times": {"this_property": ["Our DFT code, r²SCAN+rVV10 single point with Bader charges (12 atoms, 140 k-points): 20 s on 16 vCPUs (Intel Xeon)."]}}